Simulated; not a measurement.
{"formula": "NaNdS2", "space_group": "R-3m", "property": "Seebeck coefficient against doping and temperature", "of": {"carriers": "holes"}, "method": {"name": "Boltzmann equation at a constant relaxation time, on r²SCAN's bands with spin–orbit coupling", "program": "VASP 6.6.1 and BoltzTraP2 26.3.1", "known_error": "In our only tests with gaps over 1 eV in r²SCAN, on three oxides and TiCoSb, whose gaps reach 2.2 eV, it fell short of all 14 measured coefficients, typically by a third."}, "notes": ["The bands are VASP's, with its own PAW files, since our DFT code can't give spin–orbit coupling with the PAW files that we made to hold 4f in the core. So their gap without the coupling can differ from the ground state's.", "BoltzTraP2 interpolated the bands from 264 k-points that symmetry leaves distinct, and misses further points near the edges by about 1 meV.", "Each mass is that of one parabolic band with as many holes and the same conductivity or Seebeck coefficient.", "The values without an axis are for grains of all orientations side by side.", "While one sign of carrier conducts, the coefficient depends on how the relaxation time changes with energy, and not on its length. The second set of values has scattering in proportion to the density of states, which in doped crystals missed measurements by more, nearly always falling short, and sometimes had the wrong sign.", "Doping only moves the Fermi level in the static crystal's bands, which is crude at 10²¹ per cm³. Phonon drag and polarons are left out, and whether the crystal can be so doped or so heated isn't calculated.", "The remaining notes are on the crystal's structure and ground state.", "Nd is calculated as trivalent, with its 4f electrons held in the core, so their moment and levels are left out. Its PAW file is pslibrary's, regenerated with an added f projector that was set by agreement with VASP.", "The gap in r²SCAN is usually too narrow, but the 4f levels that are left out, above all Pr's and Tb's, can really lie inside a wide gap, and make the real one narrower still."], "caution": "Some of these results are doubtful; see the notes after them.", "structure": {"cell": {"a": 4.123, "c": 19.941}, "sites": [["Na", "3a", 0, 0, 0], ["Nd", "3b", 0, 0, 0.5], ["S", "6c", 0, 0, 0.2452]], "relaxed_in": "r²SCAN", "starting_structure": "a calculated one from the Materials Project"}, "values": {"net_doping_per_cm3": [1e+18, 1e+19, 1e+20, 1e+21], "seebeck_coefficient_microvolt_per_K": {"300 K": [650, 451, 255, 88], "600 K": [736, 538, 341, 161], "900 K": [793, 595, 397, 209]}, "seebeck_coefficient_with_scattering_by_density_of_states_microvolt_per_K": {"300 K": [600, 404, 217, 52], "600 K": [684, 486, 289, 107], "900 K": [732, 534, 336, 148]}, "seebeck_coefficient_by_axis_microvolt_per_K": {"a": {"300 K": [670, 472, 277, 106], "600 K": [763, 565, 367, 182], "900 K": [816, 618, 420, 228]}, "c": {"300 K": [632, 433, 235, 60], "600 K": [700, 502, 304, 122], "900 K": [750, 552, 355, 168]}}, "conductivity_over_relaxation_time_1e18_per_ohm_m_s": {"300 K": [0.017, 0.17, 1.7, 16], "600 K": [0.016, 0.16, 1.6, 15], "900 K": [0.015, 0.15, 1.5, 15]}, "conductivity_over_relaxation_time_by_axis_1e18_per_ohm_m_s": {"a": {"300 K": [0.012, 0.12, 1.2, 14], "600 K": [0.014, 0.14, 1.4, 15], "900 K": [0.015, 0.15, 1.5, 15]}, "c": {"300 K": [0.027, 0.27, 2.6, 19], "600 K": [0.021, 0.21, 2.0, 16], "900 K": [0.016, 0.16, 1.6, 13]}}, "fermi_level_below_the_valence_band_top_eV": {"300 K": [-0.13, -0.07, 0.0, 0.1], "600 K": [-0.31, -0.19, -0.07, 0.08], "900 K": [-0.52, -0.34, -0.16, 0.04]}, "conductivity_mass_in_electron_masses": {"300 K": [1.7, 1.7, 1.7, 1.8], "600 K": [1.8, 1.8, 1.8, 1.8], "900 K": [1.9, 1.9, 1.9, 1.9]}, "seebeck_mass_in_electron_masses": {"300 K": [3.4, 3.3, 3.3, 3.1], "600 K": [3.3, 3.3, 3.3, 3.4], "900 K": [3.4, 3.4, 3.4, 3.5]}, "highest_power_factor_over_relaxation_time_1e10_W_per_m_K2_s": {"300 K": 14, "600 K": 40, "900 K": 64}, "doping_at_that_power_factor_per_cm3": {"300 K": 3e+20, "600 K": 1e+21, "900 K": 1e+21}, "seebeck_coefficient_at_that_power_factor_microvolt_per_K": {"300 K": 158, "600 K": 161, "900 K": 209}, "gap_of_these_bands_eV": 2.51}, "ground_state": {"method": "r²SCAN", "program": "our DFT code", "energy_above_hull_meV_per_atom": 0, "magnetic_order_without_4f_moments": "none"}, "notes_on_the_results": {"notes": ["The bands have a gap of 2.51 eV, against a gap of 2.55 eV without spin–orbit coupling. The 4f electrons of Nd are held in the core. That leaves out their moments, which would scatter the carriers, and their levels, which may lie in the gap and trap them.", "Within 0.3 eV of their top, the valence bands have maxima at Γ (one valley), at Γ (one valley, 0.02 eV lower) and at Γ (one valley, 0.14 eV lower).", "The highest power factor is sought among the dopings of 10¹⁷ to 10²¹ per cm³ that give the coefficient the carriers' own sign, and leave the Fermi level within 0.5 eV of the gap. At 600 and 900 K it is still rising at one of those limits.", "The remaining notes are on the crystal's structure and ground state.", "Only estimates put some other structures of this formula higher, so one may still be lower. They rest partly on a stored DFT result in VASP's r²SCAN, shifted by a fit to the scale of our DFT code's r²SCAN, and partly on a structure that a learned potential relaxed, and DFT didn't."]}, "run_times": {"this_property": ["VASP, r²SCAN single point, 2 runs (4 atoms): 29 s (49 k-points, light settings) and 57 s (196 k-points) on 4 vCPUs (AMD EPYC).", "VASP, r²SCAN single point with band energies (4 atoms, 108 k-points, bands at 100 k-points): 1.8 min on 4 vCPUs (Intel Xeon).", "VASP, r²SCAN+SOC single point with band energies, 3 runs (4 atoms, 108 k-points): from 4.3 min (bands at 58 k-points) to 7.3 min (bands at 172 k-points) on 16 vCPUs (AMD EPYC), summing to 16 min.", "BoltzTraP2, band interpolation and Boltzmann transport (4 atoms, 4 bands, 264 irreducible k-points): 5 s on 4 vCPUs (AMD EPYC).", "BoltzTraP2, band interpolation and search for valleys (4 atoms, 4 bands, 264 irreducible k-points): 4 s on 4 vCPUs (AMD EPYC).", "Together these used 4.6 vCPU-hours."]}}